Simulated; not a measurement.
{"formula": "CaBi2O6", "space_group": "P-31m", "property": "shifts of the vibrations at Γ with pressure", "method": {"name": "harmonic modes at Γ, from force constants by perturbation theory in r²SCAN, in cells with 2% less and more volume, with the shape and atoms relaxed", "program": "The DFT code, with our own scripts for the modes and their slopes", "known_error": "In our tests on 14 insulators without moments, half of 62 measured slopes, all under 10 cm⁻¹ per GPa, were met within 0.4, and nine in ten within 1.1."}, "notes": ["A Grüneisen parameter is −d ln ν/d ln V, and a slope is that times the frequency over the bulk modulus, both at zero pressure and 0 K.", "In our tests, two codes' Grüneisen parameters differed by up to 0.15 for lines above 170 cm⁻¹, and mostly by up to 0.4 for those from 90 to 150, and none under 90 was compared. For a line near 90 cm⁻¹ that pressure softens fast, they were −5.9 and −4.4.", "Polar modes are taken at their transverse frequencies.", "The vibrations are calculated without spin–orbit coupling, which can shift them with such heavy atoms.", "The remaining notes are on the crystal's structure and ground state.", "The gap in r²SCAN is typically 20 to 30% too narrow, by our tests."], "caution": "The crystal's structure or ground state is in some doubt; see the notes after the results.", "structure": {"cell": {"a": 5.534, "c": 5}, "sites": [["Ca", "1a", 0, 0, 0], ["Bi", "2d", "1/3", "2/3", 0.5], ["O", "6k", 0.36, 0, 0.2713]], "relaxed_in": "r²SCAN", "starting_structure": "a calculated one from the Open Quantum Materials Database"}, "values": {"highest_mode_slope_cm-1_per_GPa": 6.1, "highest_mode_gruneisen_parameter": 0.86, "least_gruneisen_parameter_of_modes_from_50_cm-1": -1.6, "modes": [{"frequency_cm-1": 74, "symmetry": "A2g", "allowed_in": "neither Raman nor infrared", "gruneisen_parameter": -1.6, "slope_cm-1_per_GPa": -1.4, "kinetic_energy_and_motion": "Bi 96%"}, {"frequency_cm-1": 165, "symmetry": "A2u", "allowed_in": "infrared", "gruneisen_parameter": -0.8, "slope_cm-1_per_GPa": -1.7, "kinetic_energy_and_motion": "O 52%, Ca 48%"}, {"frequency_cm-1": 186, "symmetry": "Eu", "allowed_in": "infrared", "gruneisen_parameter": 3.48, "slope_cm-1_per_GPa": 8.0, "kinetic_energy_and_motion": "Ca 92%"}, {"frequency_cm-1": 192, "symmetry": "Eg", "allowed_in": "Raman", "gruneisen_parameter": 0.52, "slope_cm-1_per_GPa": 1.2, "kinetic_energy_and_motion": "O 58%, Bi 42%"}, {"frequency_cm-1": 227, "symmetry": "Eg", "allowed_in": "Raman", "gruneisen_parameter": 0.89, "slope_cm-1_per_GPa": 2.5, "kinetic_energy_and_motion": "Bi 56%, O 44%"}, {"frequency_cm-1": 238, "symmetry": "A2u", "allowed_in": "infrared", "gruneisen_parameter": 2.24, "slope_cm-1_per_GPa": 6.6, "kinetic_energy_and_motion": "O 45%, Ca 45%"}, {"frequency_cm-1": 245, "symmetry": "Eu", "allowed_in": "infrared", "gruneisen_parameter": 0.14, "slope_cm-1_per_GPa": 0.4, "kinetic_energy_and_motion": "O 92%"}, {"frequency_cm-1": 297, "symmetry": "A1g", "allowed_in": "Raman", "gruneisen_parameter": 0.83, "slope_cm-1_per_GPa": 3.0, "kinetic_energy_and_motion": "O 100%"}, {"frequency_cm-1": 438, "symmetry": "Eg", "allowed_in": "Raman", "gruneisen_parameter": 0.74, "slope_cm-1_per_GPa": 4.0, "kinetic_energy_and_motion": "O 100%; stretches Bi–O"}, {"frequency_cm-1": 443, "symmetry": "Eu", "allowed_in": "infrared", "gruneisen_parameter": 0.86, "slope_cm-1_per_GPa": 4.7, "kinetic_energy_and_motion": "O 91%; stretches Bi–O"}, {"frequency_cm-1": 482, "symmetry": "A2u", "allowed_in": "infrared", "gruneisen_parameter": 0.82, "slope_cm-1_per_GPa": 4.9, "kinetic_energy_and_motion": "O 86%; stretches Bi–O"}, {"frequency_cm-1": 484, "symmetry": "A2g", "allowed_in": "neither Raman nor infrared", "gruneisen_parameter": 0.6, "slope_cm-1_per_GPa": 3.6, "kinetic_energy_and_motion": "O 96%; stretches Bi–O"}, {"frequency_cm-1": 492, "symmetry": "Eu", "allowed_in": "infrared", "gruneisen_parameter": 0.98, "slope_cm-1_per_GPa": 6.0, "kinetic_energy_and_motion": "O 100%; stretches Bi–O"}, {"frequency_cm-1": 564, "symmetry": "A1u", "allowed_in": "neither Raman nor infrared", "gruneisen_parameter": 0.65, "slope_cm-1_per_GPa": 4.5, "kinetic_energy_and_motion": "O 100%; stretches Bi–O"}, {"frequency_cm-1": 566, "symmetry": "Eg", "allowed_in": "Raman", "gruneisen_parameter": 0.87, "slope_cm-1_per_GPa": 6.1, "kinetic_energy_and_motion": "O 97%; stretches Bi–O"}, {"frequency_cm-1": 578, "symmetry": "A1g", "allowed_in": "Raman", "gruneisen_parameter": 0.86, "slope_cm-1_per_GPa": 6.1, "kinetic_energy_and_motion": "O 100%; stretches Bi–O"}], "bulk_modulus_GPa": 81, "percent_change_of_axes_for_1_percent_of_volume": {"a": 0.14, "c": 0.72}}, "ground_state": {"method": "r²SCAN", "program": "dft", "energy_above_hull_meV_per_atom": 28, "magnetic_order": "none"}, "notes_on_the_results": {"notes": ["A separate calculation of its harmonic spectrum, by frozen waves, found no imaginary mode at its own wavevectors.", "The remaining notes are on the crystal's structure and ground state.", "Learned potentials relaxed some other structures of this formula and put them higher, and DFT didn't calculate them, so one may still be lower."]}, "run_times": {"this_property": ["r²SCAN relaxation in a fixed cell, 5 runs (9 atoms, 324 k-points): from 5 s (1 step) to 8 s (3 steps) on 16 vCPUs, summing to 32 s.", "r²SCAN DFPT Γ-point phonons with their ground state, 3 runs (9 atoms, 150 k-points): 13 to 15 s each on 16 vCPUs (AMD EPYC), summing to 42 s.", "Together these used 20 vCPU-minutes."]}}